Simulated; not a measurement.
{"material": "amorphous Zn₄₂Ge₂₅In₁₇Al₁₆ oxide", "nominal_atomic_percent": {"Al": 6.63, "Ge": 10.35, "In": 7.04, "O": 58.59, "Zn": 17.39}, "how_its_cells_were_made": "The learned potential PET-MAD-S 1.6 cooled 6 melts of about 102 atoms (starting temperature 3200 to 3500 K) at 71 to 220 K/ps, with its pressure corrected to DFT's, to 45% of their starting temperature, and then to 300 K in a few ps. VASP, in r²SCAN+rVV10 without spin, then relaxed each glass's atoms and volume at 0 K. Springs kept the hot anions from pairing. So fast a quench leaves more disorder than a real glass has, and the composition may really crystallise or unmix.", "cells": 6, "density": {"method": "The volume that VASP's r²SCAN+rVV10 gave after the learned potential's quench.", "known_error": "It was 4% from the measured density (root mean square) in 45 oxide glasses and dense films.", "g_per_cm3": 5.12}, "thermal_conductivity": {"method": "Calculated by the harmonic theory of Allen and Feldman, in r²SCAN+rVV10 without spin, by our plane-wave PAW DFT code. That relaxed each cell's atoms again at its volume, to 0.003 eV/Å, and found its force constants by perturbation theory, at 500 eV and Γ. They were interpolated to 4×4×4 wavevectors, with the long-ranged forces of the Born charges. A mode's diffusivity sums its couplings to the others by the heat flux, and we gave that sum's delta function a Gaussian's standard deviation of 1 to 1.1 meV, which is four spacings of the lower half of the modes. The modes have Bose–Einstein statistics, and the structure is frozen at every temperature. Anharmonicity, the long free paths of sound waves, any electrons' heat and a film's interfaces are left out.", "known_error": "It usually reads low, and it failed its check on films. For about 55 bulk oxide glasses at room temperature, it gave a median 0.8 of the measured value, and 0.65 to 1.1 for eight in ten. About a quarter of those were measured as diffusivities, which we multiplied by our own heat capacities. For 19 oxide and nitride films the median was 0.8 too, but that range was 0.5 to 1.6, and it predicted the changes between one laboratory's films no better than assuming none. In–Zn and In–Ga–Zn oxides read 0.45 to 0.75, and no oxide of Hf or Zr could be checked. Other temperatures are nearly unchecked, and the cold values can be much lower still, as Si₃N₄'s was at 100 K.", "numerical_tests": "In tests on three to fourteen oxide cells each, other k-points, a higher cutoff or HSE06 moved the value at 300 K by under 2%. Twice the atoms moved Al₂O₃'s by 2%, and SiO₂'s by −1 ± 8%. VASP's force constants, with our own sum, agreed within 3% in two cells.", "cautions": ["Some of these results are doubtful; see the notes after them."], "at_300_k_w_per_m_k": 0.725, "its_standard_error_over_the_cells": 0.01, "by_cell_at_300_k_w_per_m_k": {"1": 0.731, "2": 0.728, "3": 0.738, "4": 0.77, "5": 0.665, "6": 0.717}, "thermal_diffusivity_at_300_k_mm2_per_s": 0.29, "by_temperature_w_per_m_k": {"100 K": 0.417, "150 K": 0.543, "200 K": 0.627, "250 K": 0.684, "300 K": 0.725, "400 K": 0.775, "500 K": 0.803, "600 K": 0.821}, "notes_on_the_results": {"cautions": ["In cell 5, the Bragg reflections are near or over our limit for a glass, so there may be some crystalline order."]}}, "minimum_thermal_conductivity": {"method": "Cahill and Pohl's formula, for comparison, with the speeds of sound from Voigt's averages of VASP's r²SCAN+rVV10 elastic constants. For those a learned potential proposed how the ions follow a strain.", "known_error": "For about 75 oxides and nitrides, the value at 300 K was a median 1.0 times the measured one, and 0.7 to 1.6 for eight in ten. Such cells' Young's moduli average about a fifth under the measured ones, so the speeds are probably a tenth low.", "longitudinal_and_transverse_speeds_km_per_s": [5.16, 2.62], "at_300_k_w_per_m_k": 0.96, "at_high_temperature_w_per_m_k": 1.1}, "thermodynamics": {"method": "Our harmonic sums over the same r²SCAN+rVV10 modes of our DFT code, at constant volume.", "known_error": "They weren't checked against measurements. They leave out anharmonicity, expansion, the glass transition and the configurational entropy.", "heat_capacity_j_per_g_k": {"100 K": 0.214, "150 K": 0.311, "200 K": 0.386, "250 K": 0.444, "300 K": 0.488, "400 K": 0.545, "500 K": 0.579, "600 K": 0.599}, "vibrational_entropy_at_300_k_j_per_k_and_mole_of_atoms": 20.3, "zero_point_energy_mev_per_atom": 70.0}, "vibrations": {"method": "Our sums over the same harmonic r²SCAN+rVV10 modes and Allen–Feldman diffusivities of our DFT code, with the cells pooled. A participation ratio is 1 where all atoms share a mode's energy equally.", "known_error": "They weren't checked against measurements. In four cells of various glasses, VASP's wavenumbers agreed within about 5 cm⁻¹ (root mean square). So small a cell describes the lowest band poorly, and overstates a localised mode's participation ratio.", "columns": ["per cent of the modes", "their mean diffusivity in mm²/s", "per cent of the conductivity at 300 K", "their mean participation ratio at Γ", "per cent of the infrared intensity at Γ, by the Born charges of every cell"], "by_wavenumber_per_cm": {"0 to 100": [10.4, 0.507, 24.3, 0.25, 1.3], "100 to 200": [20.1, 0.376, 33.4, 0.36, 5.5], "200 to 300": [15.8, 0.27, 17.6, 0.4, 9.4], "300 to 400": [12.1, 0.201, 9.0, 0.32, 12.6], "400 to 500": [11.0, 0.191, 6.7, 0.25, 17.9], "500 to 600": [9.8, 0.179, 4.7, 0.19, 15.4], "600 to 700": [6.6, 0.108, 1.6, 0.12, 11.5], "700 to 800": [8.4, 0.137, 2.0, 0.13, 17.5], "800 to 900": [4.8, 0.104, 0.7, 0.08, 7.1], "900 to 1000": [0.9, 0.038, 0.0, 0.03, 1.8], "1000 to 1100": [0.1, 0.017, 0.0, 0.01, 0.2]}}, "dielectric_response": {"method": "Perturbation theory in r²SCAN+rVV10 by our DFT code, on a shifted 2×2×2 mesh, with the ions' part from the harmonic modes at Γ. One soft mode can dominate that part in a cell, so these are medians over every cell.", "known_error": "These weren't themselves checked against measurements. In 356 oxide cells both constants were a median 2% above those of a method in VASP, whose static constant erred by about 25% against measured oxides. That one was 1.6 to 1.8 times too high for five of nine films with much La or Zr, and only 0.4 to 0.6 of the four highest measured constants, those of Nb₂O₅, SrTa₂O₆, LaLuO₃ and a bismuth borate.", "electronic_dielectric_constant": 3.61, "static_dielectric_constant": 12.2, "mean_born_charges_e": {"Al": 2.77, "Ge": 3.38, "In": 3.21, "O": -1.93, "Zn": 2.14}}, "notes_on_the_results": {"remarks": ["1 of the 6 melts showed Bragg peaks at first, and ended amorphous only when cooled again, faster."]}, "run_times": ["r²SCAN+rVV10 relaxation, perturbation theory with a field and Allen–Feldman sums in our DFT code, 6 runs (99 to 104 atoms): 545 to 703 s each on 16 vCPUs (AMD EPYC)."]}